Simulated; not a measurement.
{"formula": "CaIn", "space_group": "Pm-3m", "property": "surface energy and work function", "of": {"face": "(1 1 1)", "termination": "half a plane of In, with Ca at 1.11 Å beneath it as cut"}, "method": {"name": "r²SCAN on a slab", "program": "dft", "known_error": "In our r²SCAN tests, work functions were 0.2 eV too low on average and up to 0.7 (37 faces of 16 crystals), and five elements' mean surface energies within 21% of measurement; compounds' are untested."}, "notes": ["The surface stress is rough: in our test on one face of a metal, it went from 0.8 to 1.9 N/m with the mesh and the thickness.", "The cut leaves half of one plane on each side, and a face that ends in a whole plane can have very different values.", "The cut breaks 23.5 Ca–In (3.32 Å) and 11.8 Ca–Ca (3.84 Å) bonds per nm², for the two new faces together.", "The slab is bare and stoichiometric. A learned potential (PET-OMat) chose its cut and starting positions, from which r²SCAN relaxed it. A reconstruction may have been missed, and no other thickness was tried.", "The remaining notes are on the crystal's structure and ground state.", "A real form can lie above another if it is made at high pressure or temperature. DFT can also misrank two forms, as r²SCAN puts rutile above anatase, and hcp Co above bcc."], "caution": "The crystal's structure or ground state is in some doubt; see the notes after the results.", "structure": {"cell": {"a": 3.839}, "sites": [["Ca", "1a", 0, 0, 0], ["In", "1b", 0.5, 0.5, 0.5]], "relaxed_in": "r²SCAN", "starting_structure": "a calculated one from the Materials Project", "slab": {"atoms": 28, "thickness_A": 15.5, "surface_cell": {"a": 5.43, "b": 9.4, "gamma": 90.0}}}, "values": {"surface_energy_J_per_m2": 0.8, "work_function_eV": 3.44, "tensile_surface_stress_averaged_over_directions_N_per_m": 1.0, "outer_atoms_move_out_from_slab_middle_A": {"In": -0.25}}, "ground_state": {"method": "r²SCAN", "program": "dft", "energy_above_hull_meV_per_atom": 7, "magnetic_order": "none"}, "notes_on_the_results": {"notes": ["Another cut of this face gives 0.85 J/m², as the mean of its two sides.", "The remaining notes are on the crystal's structure and ground state.", "The crystal lies 7 meV per atom above another structure of this formula, one from the Materials Project in space group I4/mmm."]}, "run_times": {"this_property": ["The learned potential PET-OMat, first guess at the structure, which DFT may not use (2 atoms): 10 s on 4 vCPUs (AMD EPYC).", "The learned potential PET-OMat, screening and relaxations of candidate slabs, 3 runs (at most 112 atoms): from 16 s (1 face) to 2.1 min (8 faces) on 16 vCPUs, summing to 2.8 min.", "r²SCAN relaxation in a fixed cell (12 atoms, 70 k-points, cell with vacuum, 4 steps): 31 s on 4 vCPUs (AMD EPYC).", "r²SCAN single point, 2 runs: 11 s (2 atoms, 3,600 k-points) and 38 s (12 atoms, 150 k-points, cell with vacuum) on 4 vCPUs.", "r²SCAN relaxation in a fixed cell (8 atoms, 100 k-points, cell with vacuum, 4 steps): 69 s on 4 vCPUs (Intel Xeon).", "r²SCAN relaxation in a fixed cell, 3 runs (cell with vacuum): from 12 s (14 atoms, 49 k-points, 4 steps) to 68 s (28 atoms, 28 k-points, 5 steps) on 16 vCPUs (Intel Xeon), summing to 97 s.", "r²SCAN single point, 6 runs: from 11 s (2 atoms, 3,825 k-points) to 42 s (14 atoms, 100 k-points, cell with vacuum) on 4 vCPUs (Intel Xeon), summing to 2.7 min.", "r²SCAN single point, 2 runs (cell with vacuum): 20 s (16 atoms, 120 k-points) and 55 s (28 atoms, 60 k-points) on 16 vCPUs (Intel Xeon).", "Together these used 1.9 vCPU-hours.", "These runs were for 5 cuts of its faces together."]}}